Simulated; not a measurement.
{"formula": "Hf2TaN4", "space_group": "Fd-3m", "property": "orbital make-up of the electronic states", "method": {"name": "r²SCAN, with Löwdin's projections of the states", "program": "our DFT code", "known_error": "In our tests on 61 crystals, our DFT code and VASP agreed within 0.05 eV on a centre and 1 point on a share nine times in ten, but another choice of orbitals often changes a share by 10 to 60% of itself, and typically moves a centre by 0.1 eV, or by 0.3 for an early metal's d and 0.7 for a metal's p."}, "notes": ["Our DFT code projects the states on free atoms' orbitals, made orthogonal by Löwdin's method, and our own script averages over energy, so counts and shares are approximate.", "A shell's centre is the mean energy of the middle 80% of its filled states, over all its element's atoms, and its marks are the means around their 10% and 90% points. Its count includes its share of the bonds, so a formally empty shell has one too.", "What a shell has below the lowest energy that is counted, as in the 2s bands of N, O and F, is left out, so its count can be short.", "Energies are from the Fermi level, and states are counted down to −12 eV. A shell may have gaps between its marks, so its centre is a mean and needn't be a level. Weight in a distant band can pull a mark far out, and the centre too.", "Densities of states are of both spins, and are converged to about 5%, except beside narrow peaks and in dips. Those at the Fermi level are averaged over about 0.1 eV, so beside a steep edge they take in its tail.", "The rest of the states lies in shells that aren't named, such as most elements' outer s, or in no orbital, as between the atoms. Most metals' empty p shells aren't projected on, so their neighbours' counts and shares take in part of that weight.", "These states are calculated without spin–orbit coupling, which would split Hf 5d and Ta 5d."], "structure": {"origin_choice": 2, "cell": {"a": 8.93}, "sites": [["Hf", "16c", 0, 0, 0], ["Ta", "8b", 0.375, 0.375, 0.375], ["N", "32e", 0.2471, 0.2471, 0.2471]], "relaxed_in": "r²SCAN", "starting_structure": "a calculated one from the Alexandria database"}, "values": {"filled_shells": {"Hf 5d": {"electrons_per_atom": 2.1, "centre_eV": -5.22, "lower_mark_eV": -7.2, "upper_mark_eV": -1.1}, "Ta 5d": {"electrons_per_atom": 2.8, "centre_eV": -5.64, "lower_mark_eV": -7.0, "upper_mark_eV": -2.1}, "N 2p": {"electrons_per_atom": 4.2, "centre_eV": -5.1, "lower_mark_eV": -7.0, "upper_mark_eV": -3.2}}, "states_at_the_fermi_level_per_eV_per_atom": 0.39, "mean_states_per_eV_per_atom_in_ranges_from_the_fermi_level": {"−1.5 to 0 eV": 0.095, "−0.3 to 0 eV": 0.29, "0 to 0.3 eV": 0.38, "0 to 1.5 eV": 0.37}, "shares_at_the_fermi_level_percent": {"Hf 5d": 57, "Ta 5d": 25, "N 2p": 13, "the rest": 6}, "states_at_the_fermi_level_per_eV_per_atom_of_its_element": {"Hf 5d": 0.78, "Ta 5d": 0.68, "N 2p": 0.087}}, "ground_state": {"method": "r²SCAN", "program": "our DFT code", "energy_above_hull_meV_per_atom": 104, "magnetic_order": "none"}, "notes_on_the_results": {"notes": ["Within 1.5 eV of the Fermi level the density of states, per eV and atom and averaged over about 0.1 eV, is highest (0.92) at the upper end of that range. Within 1.5 eV of the Fermi level it is lowest (0.006) at the lower end of that range."]}, "run_times": {"this_property": ["Our DFT code, r²SCAN single point with density of states (14 atoms, 7×7×7 k-mesh, 13×13×13 k-mesh for the density of states): 14 s on 16 vCPUs (AMD EPYC)."]}}